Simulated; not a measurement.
{"formula": "AlTiN2", "space_group": "P4/mmm", "property": "dilute substitutional solute", "of": {"solute": "Co"}, "method": {"name": "r²SCAN supercell, relaxed in a fixed cell and corrected for its strain", "program": "dft", "known_error": "In pure non-magnetic metals, plain r²SCAN missed 22 measured heats of solution by 0.13 eV on average and up to 0.5, 32 changes of volume by 0.6 Å³ and up to 3.8, with transition metals' the worst, and 18 bindings with a vacancy by 0.07 eV and up to 0.2, and all three heats at saturation were 0.3 to 0.7 eV too high; no compound was checked."}, "notes": ["One atom of Co took the place of one of Al or Ti or N in a supercell of 72 atoms that repeats every 9.3 Å, and the atoms were relaxed in the fixed cell. Each of four unlike sites was calculated.", "No site between the atoms was calculated. Each relaxation kept its starting symmetry, so a lower form with less would have been missed. Zero-point motion and the entropy of vibrations are left out.", "An element's sites are numbered in the order in which the structure lists them."], "caution": "The crystal's structure or ground state is in some doubt; see the notes after the results.", "values": {"replaces": "Al", "heat_of_solution_from_its_element_eV": -1.4, "chemical_potential_of_the_replaced_atom_for_that_heat_from_its_element_eV": -2.23, "heat_of_solution_at_saturation_eV": -1.4, "change_of_volume_Å3_per_solute_atom": 1.2, "solute_moment_μB": 2.0}, "structure": {"cell": {"a": 2.927, "c": 4.204}, "sites": [["Al", "1a", 0, 0, 0], ["Ti", "1d", 0.5, 0.5, 0.5], ["N", "1b", 0, 0, 0.5], ["N", "1c", 0.5, 0.5, 0]], "relaxed_in": "r²SCAN", "starting_structure": "an ordered model of a disordered alloy, made by putting other elements into a structure from the Materials Project or the Crystallography Open Database and relaxing it with the learned potential PET-OMat"}, "ground_state": {"method": "r²SCAN", "program": "dft", "energy_above_hull_meV_per_atom": 267, "magnetic_order": "none"}, "notes_on_the_results": {"notes": ["Its heat of solution on Al is −1.40 eV, counted from ferromagnetic fcc Co (space group Fm-3m, lower in r²SCAN than its usual form), so dissolving it gives off heat. That is for the growth of the host that favours the solute most, with a chemical potential, counted from the element at 0 K, of −2.23 eV for Al, in equilibrium with N₂ gas at 1000 K and 1 bar and solid TiN from the Materials Project. It would be 0.26 eV on Ti, 3.43 eV on N1 and 3.58 eV on N2, in the growth that favours each. So those differences aren't site preferences. In a growth in which the host is poorest in Al, the Co prefers the site of Al to that of Ti by 1.67 eV. In a growth in which the host is poorest in Ti, the Co prefers the site of Al to that of Ti by 1.67 eV. In a growth in which the host is poorest in N, the Co prefers the site of Al to that of Ti by 1.67 eV. None of the compounds of Co that were calculated would form first in that growth, so the heat at saturation is the same. With little or no cost even then, it may dissolve far beyond the dilute limit, or form a compound that isn't listed. The host lies 267 meV per atom above its competing phases, which set the chemical potentials. Its own atoms' are on average that much higher, and one element's may be several times that, which would shift the heats. r²SCAN puts the magnetic metal Co too low in energy beside many of its compounds, so a heat that is counted from it may be some tenths of an eV too high, above all where the solute loses its moment.", "Relaxing moves the nearest atoms: 6 N by 0.13 Å outwards on average. By the cell's stress and the host's bulk modulus, each atom of Co would swell the crystal by 1.2 Å³, or 13% of a mean atom's volume. The Co has a moment of 1.99 μB. A real solute's may fluctuate or be screened, which this calculation can't show, and its size and heat depend on it. The cell has a net moment of 2.40 μB, along the solute's.", "The remaining notes are on the crystal's structure and ground state.", "Another structure of this formula, one from the Materials Project in space group R-3m, lies 50 meV per atom below the crystal."]}, "run_times": {"this_property": ["Choice of a supercell: 2 s on 16 vCPUs (AMD EPYC).", "r²SCAN single point, 11 runs: from 11 s (4 atoms, 4,536 k-points) to 5.8 min (72 atoms, 252 k-points, spin-polarised) on 16 vCPUs (AMD EPYC), summing to 22 min.", "r²SCAN relaxation in a fixed cell, 14 runs (72 atoms, 3×3×3 k-mesh): from 31 s (4 steps) to 98 s (spin-polarised, 7 steps) on 16 vCPUs (AMD EPYC), summing to 15 min.", "Together these used 9.7 vCPU-hours.", "Its runs, timed or not, include those on the perfect crystal, but not any shared ones behind its elements' energies and its competing phases."]}}